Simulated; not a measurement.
{"formula": "PdGeF6", "space_group": "R-3", "property": "dielectric response", "method": {"name": "r²SCAN finite displacements for the vibrations and the Born charges, by forces and Berry phases, and HSE06 perturbation theory for the electronic permittivity, at 0 K, in its magnetic order", "program": "dft", "known_error": "In our tests of this method on magnetic insulators in which HSE06 gave a value, most of them with a U, the electronic permittivity was typically 5% from the measured one (12 crystals, whose mean errors reached 10%), and the static one typically 7% (15, many measured at room temperature, whose mean errors reached 21%), but no tested crystal had a moment on a 4d or 5d metal."}, "notes": ["Perturbation theory here doesn't take r²SCAN with spin, so the electronic permittivity is HSE06's, on the same structure.", "The indices and the reflectance, at normal incidence, hold well below the gap and above the vibrations, and the polarisability is by Clausius and Mossotti's relation. A single permittivity is a mean over directions, and the single index and the reflectance follow from the mean electronic permittivity. The principal indices are listed lowest first, and the birefringence is their spread.", "Tensors have x along a and y in the plane of a and b, and a Born tensor is that of the atom at its site's listed position, with a row for each direction of the field.", "The listed frequencies are harmonic, at Γ and transverse, with each degenerate set given once. Stability away from Γ wasn't calculated.", "The remaining notes are on the crystal's structure and ground state.", "r²SCAN can choose the wrong magnetic order, or give one to a crystal that really has none."], "caution": "The crystal's structure or ground state is in some doubt; see the notes after the results.", "values": {"static_permittivity": 5.27, "electronic_permittivity": 2.44, "ionic_permittivity": 2.83, "refractive_index": 1.56, "principal_refractive_indices": [1.554, 1.554, 1.579], "birefringence": 0.025, "reflectance_below_the_gap": 0.048, "electronic_polarisability_Å3_per_formula_unit": 7.73, "static_permittivity_tensor": [[4.96, 0, 0], [0, 4.96, 0], [0, 0, 5.91]], "electronic_permittivity_tensor": [[2.41, 0, 0], [0, 2.41, 0], [0, 0, 2.49]], "born_charges_e": [{"site": "Pd", "mean": 2.42, "tensor": [[2.37, -0.17, 0], [0.17, 2.37, 0], [0, 0, 2.5]]}, {"site": "Ge", "mean": 4.07, "tensor": [[3.94, 0.72, 0], [-0.72, 3.94, 0], [0, 0, 4.32]]}, {"site": "F", "mean": -1.08, "tensor": [[-0.72, -0.04, 0.04], [0.14, -1.39, -0.61], [0.08, -0.61, -1.14]]}], "infrared_active_frequencies_cm-1": [166, 170, 221, 284, 333, 363, 577, 578], "permittivity_that_each_adds": [0.46, 0.51, 0.25, 0.39, 0.0, 0.5, 0.28, 0.43], "other_optical_frequencies_cm-1": [138, 221, 317, 343, 478, 639], "highest_polar_longitudinal_frequency_cm-1": 681}, "structure": {"cell": {"a": 5.009, "c": 13.786}, "sites": [["Pd", "3a", 0, 0, 0], ["Ge", "3b", 0, 0, 0.5], ["F", "18f", -0.0012, 0.2935, 0.5754]], "relaxed_in": "r²SCAN", "starting_structure": "a calculated one, made by putting other elements into a structure from the Materials Project or the Crystallography Open Database and relaxing it with the learned potential PET-OMat"}, "ground_state": {"method": "r²SCAN", "program": "dft", "energy_above_hull_meV_per_atom": 0, "magnetic_order": "antiferromagnetic"}, "notes_on_the_results": {"notes": ["Of the 2.83 that the ions add to the mean permittivity, 0.51 comes from the vibration at 170 cm⁻¹ (kinetic energy 53% F and 39% Pd), 0.50 from that at 363 cm⁻¹ (60% F and 32% Ge) and 0.46 from that at 166 cm⁻¹ (48% F and 47% Pd). The polar vibrations' mean frequency, weighted by what each adds and taken over inverse squares, is 237 cm⁻¹.", "The lowest optical vibration's kinetic energy is 100% F, and the highest one's 100% F.", "The structure's symmetry forbids piezoelectricity.", "For comparison, the crystal was relaxed again and calculated wholly in PBEsol, with a U of 3.5 eV on Pd. Its volume there is 1.8% larger. Its gap on the k-mesh is then 2.83 eV. That gives a mean electronic permittivity of 2.77 and a static one of 5.79, with the lowest vibration at 128 cm⁻¹. That relaxation, and any run in PBEsol with phonons or Berry phases, count in this record's times, but not in its values.", "The remaining notes are on the crystal's structure and ground state.", "Without a U, the gap in r²SCAN of a compound with moments on an open d shell can be several times too narrow."]}, "run_times": {"this_property": ["r²SCAN finite-difference Γ-point phonons with their ground state (16 atoms, 81 k-points, spin-polarised): 5.4 min on 16 vCPUs (AMD EPYC).", "r²SCAN single point with Berry-phase polarisation, 4 runs (16 atoms, 6×6×6 k-mesh, spin-polarised): 53 s to 6.5 min each on 4 vCPUs, summing to 14 min.", "r²SCAN single point with Berry-phase polarisation (16 atoms, 6×6×6 k-mesh, spin-polarised): 13 s on one H100 GPU.", "r²SCAN single point with Berry-phase polarisation, 4 runs (16 atoms, 6×6×6 k-mesh, spin-polarised): 70 s to 1.9 min each on 16 vCPUs (AMD EPYC), summing to 6.1 min.", "HSE06 single point (16 atoms, 25 k-points, spin-polarised): 13 s on 16 vCPUs (AMD EPYC).", "HSE06 DFPT permittivity and Born charges with their ground state (16 atoms, 25 k-points, spin-polarised): 7.1 min on 16 vCPUs (AMD EPYC).", "PBEsol+U single point (16 atoms, 49 k-points, spin-polarised): 8 s on 4 vCPUs (AMD EPYC).", "PBEsol+U single point (16 atoms, 242 k-points, spin-polarised): 7 s on 16 vCPUs (AMD EPYC).", "PBEsol+U relaxation (16 atoms, 49 k-points, spin-polarised, 7 steps): 8 s on 16 vCPUs (AMD EPYC).", "PBEsol+U single point with band energies, 2 runs (16 atoms, 242 k-points, spin-polarised): 8 s (bands at 14 k-points) and 11 s (bands at 48 k-points) on 16 vCPUs (AMD EPYC).", "PBEsol+U DFPT Γ-point phonons, permittivity and Born charges with their ground state (16 atoms, 81 k-points, further k-points of its own for the field's response, spin-polarised): 52 s on 16 vCPUs (AMD EPYC).", "Together these used 6.3 vCPU-hours and 13 s of an H100."]}}